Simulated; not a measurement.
{"formula": "SmAuAs2", "space_group": "Cmce", "property": "orbital make-up of the electronic states", "method": {"name": "r²SCAN, with Löwdin's projections of the states", "program": "our DFT code", "known_error": "In our tests on 61 crystals, our DFT code and VASP agreed within 0.05 eV on a centre and 1 point on a share nine times in ten, but another choice of orbitals often changes a share by 10 to 60% of itself, and typically moves a centre by 0.1 eV, or by 0.3 for an early metal's d and 0.7 for a metal's p."}, "notes": ["Our DFT code projects the states on free atoms' orbitals, made orthogonal by Löwdin's method, and our own script averages over energy, so counts and shares are approximate.", "A shell's centre is the mean energy of the middle 80% of its filled states, over all its element's atoms, and its marks are the means around their 10% and 90% points. Its count includes its share of the bonds, so a formally empty shell has one too.", "Energies are from the Fermi level, and states are counted down to −12 eV, or −17 for Sm 5d, As 4s and As 4p. A shell may have gaps between its marks, so its centre is a mean and needn't be a level. Weight in a distant band can pull a mark far out, and the centre too.", "Densities of states are of both spins, and are converged to about 5%, except beside narrow peaks and in dips. Those at the Fermi level are averaged over about 0.1 eV, so beside a steep edge they take in its tail.", "The rest of the states lies in shells that aren't named, such as most elements' outer s, or in no orbital, as between the atoms. Most metals' empty p shells aren't projected on, so their neighbours' counts and shares take in part of that weight.", "The d shell of Sm is wide enough to take in part of the neighbours' states, so its weight in the filled states and at the Fermi level can be too high.", "These states are calculated without spin–orbit coupling, which would split Au 5d.", "The remaining notes are on the crystal's structure and ground state.", "Sm is calculated as trivalent, with its 4f electrons held in the core, so their moment and levels are left out. Its PAW file is pslibrary's, regenerated with an added f projector that was set by agreement with VASP.", "The ground state's values with spin–orbit coupling are our DFT code's without it, plus the changes that VASP finds in r²SCAN, since our DFT code can't add it with our PAW files that hold 4f electrons in the core."], "values": {"filled_shells": {"Sm 5d": {"electrons_per_atom": 2.2, "centre_eV": null, "lower_mark_eV": null, "upper_mark_eV": -0.7}, "Au 5d": {"electrons_per_atom": 9.7, "centre_eV": -4.56, "lower_mark_eV": -6.1, "upper_mark_eV": -2.3}, "As 4s": {"electrons_per_atom": 1.6, "centre_eV": -10.92, "lower_mark_eV": -12.6, "upper_mark_eV": -6.1}, "As 4p": {"electrons_per_atom": 3.6, "centre_eV": -3.03, "lower_mark_eV": -6.2, "upper_mark_eV": -0.8}}, "states_at_the_fermi_level_per_eV_per_atom": 0.15, "mean_states_per_eV_per_atom_in_ranges_from_the_fermi_level": {"−1.5 to 0 eV": 0.52, "−0.3 to 0 eV": 0.14, "0 to 0.3 eV": 0.15, "0 to 1.5 eV": 0.21}, "shares_at_the_fermi_level_percent": {"As 4p": 65, "Sm 5d": 17, "Au 5d": 7, "As 4s": 6, "the rest": 4}, "states_at_the_fermi_level_per_eV_per_atom_of_its_element": {"Sm 5d": 0.1, "Au 5d": 0.041, "As 4s": 0.019, "As 4p": 0.19}}, "structure": {"cell": {"a": 5.721, "b": 5.735, "c": 20.649}, "sites": [["Sm", "8f", 0, 0.2371, 0.1168], ["Au", "8e", 0.25, 0.4766, 0.25], ["As", "8d", 0.2791, 0, 0], ["As", "8f", 0, 0.2378, 0.3421]], "relaxed_in": "r²SCAN", "starting_structure": "a calculated one from the Materials Project"}, "ground_state": {"method": "r²SCAN", "program": "our DFT code", "energy_above_hull_meV_per_atom": 59, "magnetic_order_without_4f_moments": "none"}, "notes_on_the_results": {"notes": ["Part of Sm 5d lies far down, among the s bands, which pull its lower mark down to −9.5 eV, and can pull its centre too, which comes out at −3.06 eV, so neither is given as a value.", "Within 1.5 eV of the Fermi level the density of states, per eV and atom and averaged over about 0.1 eV, is highest (0.73) at −1.30 eV. Within 1.5 eV of the Fermi level it is lowest (0.13) at +0.40 eV."]}, "run_times": {"this_property": ["Our DFT code, r²SCAN single point with density of states (16 atoms, 243 k-points, 1,024-point k-mesh for the density of states): 75 s on 16 vCPUs (AMD EPYC)."]}}